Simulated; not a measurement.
{"formula": "La4Pt", "space_group": "I4/m", "property": "optical response and colour of a metal", "method": {"name": "r²SCAN", "program": "dft", "known_error": "In our tests on 21 metals, its reflectance near 633 nm missed the measured one by 4 percentage points in the median, but by 19 to 28 in copper, TiN and AuAl₂, and in an earlier test by 38 in VN."}, "notes": ["The spectrum is that of independent particles, without local fields or spin–orbit coupling. The free electrons' damping isn't calculated, but taken as 0.1 eV. The transitions between bands are smeared by 0.1 eV, and their lifetimes, which would smooth peaks and dips, are left out.", "A reflectance is a flat surface's at normal incidence, and the colour is that of its mirror reflection in daylight. They and ε are means over polarisations. The film is free-standing and has that mean ε, and the sunlight is AM1.5G. The sphere is far smaller than the wavelength, and a value for a range is a mean over photon energy.", "These are the figures of the magnetic order that is given, and can change much with that order. The plasma energy and colour can be far off if the moments are false. r²SCAN misplaces the f levels of La, so the transitions from or to them are unreliable.", "The lowest plasmon is taken as the first energy at which ε₁ rises through zero with an ε₂ under 2, or under 5 if that zero is sharp. The strongest peak of energy loss can lie far higher. Over 8 eV ε₁ often grazes zero, so the plasmon can be many eV wide, and another zero could have counted. Its energy hasn't been tested against measurement."], "caution": "The crystal's structure or ground state is in some doubt; see the notes after the results.", "values": {"unscreened_plasma_energy_of_free_electrons_eV": 2.74, "least_unscreened_plasma_energy_over_polarisations_eV": 2.66, "polarisation_of_plasmon_and_onset": "none, as they are those of the mean ε", "lowest_plasmon_eV": 10.69, "interband_onset_eV": null, "reflectance_percent": {"450 nm": 59, "550 nm": 64, "633 nm": 65, "650 nm": 65}, "permittivity_at_633_nm": {"ε1": -9.9, "ε2": 23}, "interband_ε2": {"0.5 eV": 75, "0.75 eV": 57, "1 eV": 42, "1.25 eV": 38, "1.5 eV": 33, "2 eV": 22, "3 eV": 8.2, "5 eV": 6.2}, "plasmonic_quality_−ε1/ε2_at_633_nm": 0.43, "colour_CIELAB": {"L*": 84, "a*": -1, "b*": 5, "C*": 5}, "sunlight_absorbed_by_an_opaque_piece_percent": 36, "daylight_through_a_10_nm_film_percent": 23, "width_of_hyperbolic_range_eV": 0.0, "absorption_of_a_small_sphere_in_water_um2_per_um3": {"400 to 700 nm": 20, "700 to 1350 nm": 4.1}, "mean_interband_ε2_from_800_to_2500_nm": 47}, "structure": {"cell": {"a": 9.36, "c": 3.804}, "sites": [["La", "8h", 0.245, 0.4272, 0], ["Pt", "2a", 0, 0, 0]], "relaxed_in": "r²SCAN", "starting_structure": "a calculated one from the Alexandria database"}, "ground_state": {"method": "r²SCAN", "program": "dft", "energy_above_hull_meV_per_atom": 77, "magnetic_order": "antiferromagnetic"}, "notes_on_the_results": {"notes": ["The free electrons' plasma energy is 2.74 eV (2.7 across c and 2.9 along c). The mean ε₁ first rises through zero at 0.30 eV, but with an ε₂ of 109 that is too damped to count as a plasmon. The lowest zero that is sharp, or has little loss, is the plasmon at 10.69 eV.", "The mean ε₂ of the transitions between bands is already over 1 at 0.3 eV, the lowest energy that is looked at, so no onset is given. A clear window, in which it stays under 1 just above the plasmon, is looked for only where the plasmon lies under 5 eV.", "The absorption of a small sphere of it in water has no strong, clear peak between 0.5 and 5 eV, but rises to 85 μm² per μm³ by 5 eV. The sphere's plasmon needs ε₁ near −3.5 and a small ε₂.", "From 0.75 eV to 1.36 eV, ε₁ is negative for one polarisation and positive for another, and that is the widest of several such stretches. But to count as hyperbolic it has to be larger in size than ε₂ in both, and no such range is 0.05 eV wide. Within that stretch it comes nearest at 1.27 eV, where ε is −4.1 + 37i across c and 4.7 + 39i along c.", "The remaining notes are on the crystal's structure and ground state.", "DFT often gives a metal weak moments that the real one lacks, so this one's may not be real."]}, "run_times": {"this_property": ["r²SCAN single point with independent-particle optics (5 atoms, 648 k-points, 130 bands, k·p interpolation between the k-points, spin-polarised): 95 s on 16 vCPUs (AMD EPYC)."]}}